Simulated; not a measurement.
{"material": "amorphous Al₀.₇Mg₀.₃O₁.₃₅ on GaN", "family": "amorphous insulators on GaN and silicon carbide", "design": {"channel": "GaN", "host": "Al", "guest": "Mg", "share": 0.3, "nitrogen": 0}, "what": "one periodic stack of amorphous Al₀.₇Mg₀.₃O₁.₃₅ and GaN(0001), with two interfaces", "formula": "Al40Ga120Mg17H18N120O86", "method": "Quenched from the melt with the learned potential PET-MAD, and partly relaxed in r²SCAN with the channel's inner planes held. The barriers use this stack's line-up, HSE06 edges for the channel, and dielectric-dependent PBE0 edges for the vibrating glass. The channel is two mirrored halves, whose backs are capped with hydrogen and face each other across a gap.", "check_against_measurements": {"summary": "Barriers for holes were compared with 18 photoemission values from three groups, mostly of simple oxides on GaN. A change of insulator within one group's values was 0.63 eV off, against 1.03 eV for predicting no change, but among the metal oxides alone it was hardly better than predicting no change. Barriers for electrons failed the same check (1.6 eV off, no better than no change), and oxynitrides, the interface's own dipole and the other properties are unchecked.", "properties": {"barrier for holes": {"bar": "missed, with an error in a change of 0.63 eV, where 0.5 was allowed and predicting no change gives 1.03", "least_change_taken_as_resolved": "0.65 eV"}}, "failed": {"barrier for electrons": "an error in a change of 1.63 eV, against a bar of 0.50 and 1.60 for predicting no change"}}, "known_limit": "Against 12 measured cases on GaN and SiC, ten of this method's conduction edges were within about 0.8 eV, as often high as low. MgO's was about 3 eV too low, and that of an oxide of Al and Ti 1.5 eV too high. So a change in the barrier for electrons between insulators was no better than predicting none.", "caveats": ["By our own rule, a cell is partly crystallised if its cations' strongest Bragg peak is over half a perfect crystal's. Glassy ones have 0.15 to 0.4 of it, and some lie between.", "The hybrid's gaps of these glasses can miss those of real films by about 2 eV either way. Silica's is 9.9 eV against a measured 8.9 (Afanas'ev and Stesmans, 2000), and MgO's barriers on GaN are 2.3 eV for holes and 0.1 for electrons, against a measured 1.2 and 2.8 (Supardan and colleagues, 2019)."], "against_photoemission": "This very pair wasn't compared. In the check's Al₂O₃ on GaN, the insulator's conduction edge over the channel's valence edge is 0.13 eV above the median of 3 series of measurements (whose values span 0.8 eV), and the barrier for holes is within 0.1 eV of the median of 2 series of measurements (whose values span 0.8 eV). This design may miss by another amount.", "quench_ps": 13.8, "partly_crystallised": false, "strongest_bragg_peak_of_the_cations": 0.258, "barriers_ev": {"electrons": 2.8, "holes": 1.003}, "r2scan_gap_at_one_k_point_ev": 1.534, "largest_force_left_ev_angstrom": 0.121, "structure_from_learned_potential": {"lattice_angstrom": [[9.567, 5.524, 0.0], [-9.567, 5.524, 0.0], [0.0, 0.0, 47.716]], "sites_fractional": [["Ga", 0.0051, 0.4982, 0.5877], ["Ga", 0.1638, 0.8247, 0.5902], ["Ga", 0.0048, 0.9984, 0.5885], ["Ga", 0.1702, 0.3275, 0.5869], ["Ga", 0.3304, 0.6666, 0.5875], ["Ga", 0.3364, 0.1657, 0.5881], ["Ga", 0.5022, 0.4957, 0.5865], ["Ga", 0.6629, 0.8301, 0.5862], ["Ga", 0.504, 0.0015, 0.5872], ["Ga", 0.6683, 0.3296, 0.589], ["Ga", 0.8312, 0.6661, 0.5876], ["Ga", 0.8342, 0.1653, 0.5861], ["N", 0.1654, 0.6649, 0.5738], ["N", 0.3307, 0.9943, 0.5766], ["N", 0.1695, 0.1622, 0.5738], ["N", 0.3354, 0.4999, 0.5757], ["N", 0.498, 0.8317, 0.5735], ["N", 0.5031, 0.3303, 0.5738], ["N", 0.6661, 0.6647, 0.5736], ["N", 0.835, 0.9962, 0.5755], ["N", 0.6685, 0.1672, 0.5735], ["N", 0.8353, 0.4988, 0.5766], ["N", 0.0009, 0.8296, 0.5749], ["N", 0.004, 0.332, 0.5736], ["Ga", 0.1664, 0.667, 0.5333], ["Ga", 0.3323, 0.9987, 0.5344], ["Ga", 0.167, 0.1659, 0.5333], ["Ga", 0.3336, 0.5003, 0.5337], ["Ga", 0.4995, 0.8332, 0.5331], ["Ga", 0.5005, 0.3325, 0.5333], ["Ga", 0.6668, 0.6664, 0.533], ["Ga", 0.8341, 0.9995, 0.5337], ["Ga", 0.6667, 0.1671, 0.5331], ["Ga", 0.8335, 0.4996, 0.5342], ["Ga", 0.0007, 0.833, 0.5339], ["Ga", 0.0008, 0.3336, 0.5332], ["N", 0.0, 0.5, 0.5202], ["N", 0.1667, 0.8333, 0.5202], ["N", 0.0, 0.0, 0.5202], ["N", 0.1667, 0.3333, 0.5202], ["N", 0.3333, 0.6667, 0.5202], ["N", 0.3333, 0.1667, 0.5202], ["N", 0.5, 0.5, 0.5202], ["N", 0.6667, 0.8333, 0.5202], ["N", 0.5, 0.0, 0.5202], ["N", 0.6667, 0.3333, 0.5202], ["N", 0.8333, 0.6667, 0.5202], ["N", 0.8333, 0.1667, 0.5202], ["Ga", 0.0, 0.5, 0.4792], ["Ga", 0.1667, 0.8333, 0.4792], ["Ga", 0.0, 0.0, 0.4792], ["Ga", 0.1667, 0.3333, 0.4792], ["Ga", 0.3333, 0.6667, 0.4792], ["Ga", 0.3333, 0.1667, 0.4792], ["Ga", 0.5, 0.5, 0.4792], ["Ga", 0.6667, 0.8333, 0.4792], ["Ga", 0.5, 0.0, 0.4792], ["Ga", 0.6667, 0.3333, 0.4792], ["Ga", 0.8333, 0.6667, 0.4792], ["Ga", 0.8333, 0.1667, 0.4792], ["N", 0.1667, 0.6667, 0.4657], ["N", 0.3333, 1.0, 0.4657], ["N", 0.1667, 0.1667, 0.4657], ["N", 0.3333, 0.5, 0.4657], ["N", 0.5, 0.8333, 0.4657], ["N", 0.5, 0.3333, 0.4657], ["N", 0.6667, 0.6667, 0.4657], ["N", 0.8333, 1.0, 0.4657], ["N", 0.6667, 0.1667, 0.4657], ["N", 0.8333, 0.5, 0.4657], ["N", 0.0, 0.8333, 0.4657], ["N", 1.0, 0.3333, 0.4657], ["Ga", 0.1667, 0.6667, 0.4247], ["Ga", 0.3333, 1.0, 0.4247], ["Ga", 0.1667, 0.1667, 0.4247], ["Ga", 0.3333, 0.5, 0.4247], ["Ga", 0.5, 0.8333, 0.4247], ["Ga", 0.5, 0.3333, 0.4247], ["Ga", 0.6667, 0.6667, 0.4247], ["Ga", 0.8333, 1.0, 0.4247], ["Ga", 0.6667, 0.1667, 0.4247], ["Ga", 0.8333, 0.5, 0.4247], ["Ga", 0.0, 0.8333, 0.4247], ["Ga", 1.0, 0.3333, 0.4247], ["N", 0.0, 0.5, 0.4113], ["N", 0.1667, 0.8333, 0.4113], ["N", 0.0, 0.0, 0.4113], ["N", 0.1667, 0.3333, 0.4113], ["N", 0.3333, 0.6667, 0.4113], ["N", 0.3333, 0.1667, 0.4113], ["N", 0.5, 0.5, 0.4113], ["N", 0.6667, 0.8333, 0.4113], ["N", 0.5, 0.0, 0.4113], ["N", 0.6667, 0.3333, 0.4113], ["N", 0.8333, 0.6667, 0.4113], ["N", 0.8333, 0.1667, 0.4113], ["Ga", 0.0, 0.5, 0.3703], ["Ga", 0.1667, 0.8333, 0.3703], ["Ga", 0.0, 0.0, 0.3703], ["Ga", 0.1667, 0.3333, 0.3703], ["Ga", 0.3333, 0.6667, 0.3703], ["Ga", 0.3333, 0.1667, 0.3703], ["Ga", 0.5, 0.5, 0.3703], ["Ga", 0.6667, 0.8333, 0.3703], ["Ga", 0.5, 0.0, 0.3703], ["Ga", 0.6667, 0.3333, 0.3703], ["Ga", 0.8333, 0.6667, 0.3703], ["Ga", 0.8333, 0.1667, 0.3703], ["N", 0.1667, 0.6667, 0.3569], ["N", 0.3333, 1.0, 0.3569], ["N", 0.1667, 0.1667, 0.3569], ["N", 0.3333, 0.5, 0.3569], ["N", 0.5, 0.8333, 0.3569], ["N", 0.5, 0.3333, 0.3569], ["N", 0.6667, 0.6667, 0.3569], ["N", 0.8333, 1.0, 0.3569], ["N", 0.6667, 0.1667, 0.3569], ["N", 0.8333, 0.5, 0.3569], ["N", 0.0, 0.8333, 0.3569], ["N", 1.0, 0.3333, 0.3569], ["H", 0.3333, 1.0, 0.3355], ["H", 0.1667, 0.1667, 0.3355], ["H", 0.3333, 0.5, 0.3355], ["H", 0.5, 0.8333, 0.3355], ["H", 0.6667, 0.6667, 0.3355], ["H", 0.6667, 0.1667, 0.3355], ["H", 0.8333, 0.5, 0.3355], ["H", 0.0, 0.8333, 0.3355], ["H", 1.0, 0.3333, 0.3355], ["Ga", 0.9959, 0.4948, 0.0006], ["Ga", 0.1665, 0.8353, 0.0007], ["Ga", 0.0015, 0.0025, 0.0007], ["Ga", 0.1684, 0.3405, 0.0001], ["Ga", 0.3331, 0.6686, 0.0017], ["Ga", 0.3279, 0.1687, 0.0002], ["Ga", 0.5018, 0.5045, 0.001], ["Ga", 0.6772, 0.835, 0.0003], ["Ga", 0.5006, 0.0016, 0.9995], ["Ga", 0.6615, 0.3333, 0.0026], ["Ga", 0.8349, 0.6687, 0.003], ["Ga", 0.8331, 0.1667, 0.9982], ["N", 0.1625, 0.6635, 0.0136], ["N", 0.3368, 0.0062, 0.0134], ["N", 0.1642, 0.1713, 0.0133], ["N", 0.3343, 0.5027, 0.0138], ["N", 0.5056, 0.8357, 0.0126], ["N", 0.4947, 0.3334, 0.0142], ["N", 0.6674, 0.6664, 0.0149], ["N", 0.8363, 0.0048, 0.0135], ["N", 0.6673, 0.1673, 0.0124], ["N", 0.8317, 0.4992, 0.0144], ["N", 0.0015, 0.8369, 0.0144], ["N", 0.9978, 0.3303, 0.0134], ["Ga", 0.1657, 0.666, 0.0545], ["Ga", 0.3343, 0.0013, 0.0544], ["Ga", 0.1664, 0.1673, 0.0545], ["Ga", 0.3334, 0.5, 0.0548], ["Ga", 0.5013, 0.8339, 0.0541], ["Ga", 0.4988, 0.3332, 0.0549], ["Ga", 0.6665, 0.6666, 0.0553], ["Ga", 0.8339, 0.001, 0.0544], ["Ga", 0.6671, 0.1662, 0.0542], ["Ga", 0.8337, 0.5, 0.0551], ["Ga", 0.0007, 0.8342, 0.055], ["Ga", 0.9994, 0.3324, 0.0544], ["N", 0.0, 0.5, 0.0678], ["N", 0.1667, 0.8333, 0.0678], ["N", 0.0, 0.0, 0.0678], ["N", 0.1667, 0.3333, 0.0678], ["N", 0.3333, 0.6667, 0.0678], ["N", 0.3333, 0.1667, 0.0678], ["N", 0.5, 0.5, 0.0678], ["N", 0.6667, 0.8333, 0.0678], ["N", 0.5, 0.0, 0.0678], ["N", 0.6667, 0.3333, 0.0678], ["N", 0.8333, 0.6667, 0.0678], ["N", 0.8333, 0.1667, 0.0678], ["Ga", 0.0, 0.5, 0.1089], ["Ga", 0.1667, 0.8333, 0.1089], ["Ga", 0.0, 0.0, 0.1089], ["Ga", 0.1667, 0.3333, 0.1089], ["Ga", 0.3333, 0.6667, 0.1089], ["Ga", 0.3333, 0.1667, 0.1089], ["Ga", 0.5, 0.5, 0.1089], ["Ga", 0.6667, 0.8333, 0.1089], ["Ga", 0.5, 0.0, 0.1089], ["Ga", 0.6667, 0.3333, 0.1089], ["Ga", 0.8333, 0.6667, 0.1089], ["Ga", 0.8333, 0.1667, 0.1089], ["N", 0.1667, 0.6667, 0.1223], ["N", 0.3333, 1.0, 0.1223], ["N", 0.1667, 0.1667, 0.1223], ["N", 0.3333, 0.5, 0.1223], ["N", 0.5, 0.8333, 0.1223], ["N", 0.5, 0.3333, 0.1223], ["N", 0.6667, 0.6667, 0.1223], ["N", 0.8333, 1.0, 0.1223], ["N", 0.6667, 0.1667, 0.1223], ["N", 0.8333, 0.5, 0.1223], ["N", 0.0, 0.8333, 0.1223], ["N", 1.0, 0.3333, 0.1223], ["Ga", 0.1667, 0.6667, 0.1633], ["Ga", 0.3333, 1.0, 0.1633], ["Ga", 0.1667, 0.1667, 0.1633], ["Ga", 0.3333, 0.5, 0.1633], ["Ga", 0.5, 0.8333, 0.1633], ["Ga", 0.5, 0.3333, 0.1633], ["Ga", 0.6667, 0.6667, 0.1633], ["Ga", 0.8333, 1.0, 0.1633], ["Ga", 0.6667, 0.1667, 0.1633], ["Ga", 0.8333, 0.5, 0.1633], ["Ga", 0.0, 0.8333, 0.1633], ["Ga", 1.0, 0.3333, 0.1633], ["N", 0.0, 0.5, 0.1767], ["N", 0.1667, 0.8333, 0.1767], ["N", 0.0, 0.0, 0.1767], ["N", 0.1667, 0.3333, 0.1767], ["N", 0.3333, 0.6667, 0.1767], ["N", 0.3333, 0.1667, 0.1767], ["N", 0.5, 0.5, 0.1767], ["N", 0.6667, 0.8333, 0.1767], ["N", 0.5, 0.0, 0.1767], ["N", 0.6667, 0.3333, 0.1767], ["N", 0.8333, 0.6667, 0.1767], ["N", 0.8333, 0.1667, 0.1767], ["Ga", 0.0, 0.5, 0.2177], ["Ga", 0.1667, 0.8333, 0.2177], ["Ga", 0.0, 0.0, 0.2177], ["Ga", 0.1667, 0.3333, 0.2177], ["Ga", 0.3333, 0.6667, 0.2177], ["Ga", 0.3333, 0.1667, 0.2177], ["Ga", 0.5, 0.5, 0.2177], ["Ga", 0.6667, 0.8333, 0.2177], ["Ga", 0.5, 0.0, 0.2177], ["Ga", 0.6667, 0.3333, 0.2177], ["Ga", 0.8333, 0.6667, 0.2177], ["Ga", 0.8333, 0.1667, 0.2177], ["N", 0.1667, 0.6667, 0.2311], ["N", 0.3333, 1.0, 0.2311], ["N", 0.1667, 0.1667, 0.2311], ["N", 0.3333, 0.5, 0.2311], ["N", 0.5, 0.8333, 0.2311], ["N", 0.5, 0.3333, 0.2311], ["N", 0.6667, 0.6667, 0.2311], ["N", 0.8333, 1.0, 0.2311], ["N", 0.6667, 0.1667, 0.2311], ["N", 0.8333, 0.5, 0.2311], ["N", 0.0, 0.8333, 0.2311], ["N", 1.0, 0.3333, 0.2311], ["H", 0.3333, 1.0, 0.2525], ["H", 0.1667, 0.1667, 0.2525], ["H", 0.3333, 0.5, 0.2525], ["H", 0.5, 0.8333, 0.2525], ["H", 0.6667, 0.6667, 0.2525], ["H", 0.6667, 0.1667, 0.2525], ["H", 0.8333, 0.5, 0.2525], ["H", 0.0, 0.8333, 0.2525], ["H", 1.0, 0.3333, 0.2525], ["Al", 0.8406, 0.6576, 0.8965], ["O", 0.3837, 0.4059, 0.7828], ["O", 0.6404, 0.7545, 0.8089], ["O", 0.2134, 0.1088, 0.6839], ["Mg", 0.3425, 0.3586, 0.7427], ["Al", 0.6509, 0.6642, 0.6397], ["O", 0.2287, 0.1005, 0.9109], ["O", 0.1274, 0.6415, 0.8196], ["Al", 0.0685, 0.0155, 0.8305], ["O", 0.6468, 0.3619, 0.9641], ["Al", 0.7016, 0.4505, 0.8455], ["O", 0.7753, 0.17, 0.8232], ["Al", 0.4885, 0.3509, 0.9496], ["O", 0.0436, 0.1948, 0.9204], ["O", 0.0066, 0.6714, 0.8861], ["O", 0.24, 0.631, 0.8708], ["Mg", 0.813, 0.4649, 0.7817], ["O", 0.4467, 0.5079, 0.7166], ["O", 0.475, 0.8466, 0.6729], ["O", 0.0179, 0.9936, 0.9615], ["Al", 0.5123, 0.3334, 0.6403], ["Mg", 0.4311, 0.8039, 0.8914], ["Al", 0.7283, 0.1581, 0.7852], ["Al", 0.8189, 0.4965, 0.9524], ["Mg", 0.1443, 0.7321, 0.7543], ["O", 0.5745, 0.867, 0.7217], ["O", 0.5403, 0.4943, 0.6249], ["O", 0.6025, 0.8931, 0.9197], ["O", 0.2757, 0.7787, 0.9155], ["O", 0.2325, 0.5866, 0.6773], ["O", 0.3173, 0.2152, 0.9618], ["O", 0.3347, 0.6803, 0.9625], ["O", 0.7415, 0.0125, 0.7755], ["O", 0.0115, 0.5912, 0.6774], ["O", 0.7473, 0.5514, 0.7023], ["Al", 0.5578, 0.9779, 0.6981], ["O", 0.8578, 0.3219, 0.7746], ["O", 0.5242, 0.9955, 0.873], ["Al", 0.2111, 0.2882, 0.7904], ["O", 0.8114, 0.0276, 0.8812], ["Mg", 0.5721, 0.536, 0.7934], ["O", 0.8384, 0.527, 0.822], ["O", 0.1491, 0.2946, 0.625], ["O", 0.9511, 0.829, 0.9143], ["O", 0.6148, 0.7896, 0.6244], ["O", 0.1153, 0.7731, 0.6293], ["Al", 0.9948, 0.1312, 0.8837], ["O", 0.5404, 0.0022, 0.6247], ["O", 0.3436, 0.3865, 0.877], ["Mg", 0.0318, 0.9837, 0.7017], ["Mg", 0.0355, 0.3654, 0.7563], ["Al", 0.2529, 0.7471, 0.8437], ["O", 0.7876, 0.4972, 0.9171], ["O", 0.3839, 0.2051, 0.7345], ["O", 0.9385, 0.4428, 0.963], ["O", 0.142, 0.2642, 0.757], ["O", 0.3389, 0.5706, 0.8245], ["Al", 0.1308, 0.6325, 0.8984], ["O", 0.5055, 0.324, 0.9135], ["O", 0.7152, 0.1268, 0.6849], ["Mg", 0.424, 0.9557, 0.7927], ["O", 0.6491, 0.3098, 0.628], ["Al", 0.4111, 0.0291, 0.8544], ["O", 0.455, 0.0589, 0.7071], ["O", 0.0261, 0.847, 0.8241], ["O", 0.4047, 0.5918, 0.9164], ["Mg", 0.1841, 0.1568, 0.6456], ["O", 0.7063, 0.5706, 0.8704], ["Al", 0.1485, 0.1275, 0.9395], ["Al", 0.2624, 0.5312, 0.9383], ["Al", 0.8889, 0.1958, 0.6984], ["O", 0.9349, 0.0431, 0.8154], ["O", 0.0258, 0.268, 0.8598], ["Al", 0.0643, 0.4706, 0.6904], ["O", 0.223, 0.1728, 0.8162], ["O", 0.849, 0.1959, 0.6239], ["O", 0.3925, 0.1759, 0.8628], ["Al", 0.6922, 0.8584, 0.8917], ["Mg", 0.5663, 0.6982, 0.9406], ["O", 0.9625, 0.8199, 0.6762], ["Al", 0.5775, 0.5089, 0.6959], ["Mg", 0.6869, 0.1667, 0.6452], ["O", 0.84, 0.8476, 0.7635], ["O", 0.7293, 0.8245, 0.9639], ["O", 0.1729, 0.5687, 0.7664], ["O", 0.5916, 0.6438, 0.6733], ["Mg", 0.5246, 0.5628, 0.8857], ["O", 0.9063, 0.0567, 0.7109], ["O", 0.4292, 0.0873, 0.8193], ["Mg", 0.7562, 0.9366, 0.7382], ["Al", 0.3304, 0.8359, 0.9491], ["Al", 0.8769, 0.8257, 0.9467], ["O", 0.503, 0.5084, 0.9621], ["O", 0.9784, 0.6709, 0.7779], ["Al", 0.9924, 0.3164, 0.9415], ["Al", 0.5003, 0.7326, 0.8302], ["Al", 0.0141, 0.3216, 0.6354], ["O", 0.5657, 0.1172, 0.7696], ["O", 0.1999, 0.8531, 0.9641], ["Al", 0.1968, 0.5439, 0.8013], ["O", 0.8568, 0.666, 0.9639], ["O", 0.82, 0.7023, 0.6264], ["Al", 0.4033, 0.229, 0.8263], ["Al", 0.7904, 0.9064, 0.7939], ["O", 0.1002, 0.4808, 0.9195], ["O", 0.8304, 0.1601, 0.9583], ["O", 0.5512, 0.3958, 0.8242], ["Al", 0.9904, 0.6835, 0.8145], ["O", 0.3229, 0.7085, 0.6253], ["Mg", 0.4515, 0.679, 0.6967], ["O", 0.7014, 0.2013, 0.9156], ["O", 0.3056, 0.916, 0.7598], ["Al", 0.1607, 0.6452, 0.6479], ["O", 0.5034, 0.986, 0.9596], ["O", 0.9913, 0.7495, 0.7281], ["O", 0.6987, 0.7183, 0.9098], ["O", 0.3558, 0.1994, 0.6263], ["O", 0.0497, 0.4919, 0.6257], ["O", 0.0381, 0.9876, 0.6264], ["O", 0.7126, 0.5538, 0.767], ["Al", 0.3498, 0.2443, 0.8907], ["Al", 0.6686, 0.3292, 0.9023], ["O", 0.9723, 0.3594, 0.7183], ["Al", 0.4896, 0.8359, 0.6379], ["O", 0.246, 0.883, 0.8609], ["Al", 0.3817, 0.1735, 0.6979], ["Al", 0.9202, 0.6648, 0.6954], ["O", 0.0654, 0.0372, 0.867], ["Al", 0.8652, 0.7056, 0.7563], ["Mg", 0.7147, 0.1417, 0.8652], ["Mg", 0.225, 0.4432, 0.8579], ["Al", 0.9897, 0.8226, 0.6407], ["Mg", 0.1166, 0.9072, 0.8882], ["Al", 0.6627, 0.059, 0.9369], ["O", 0.1028, 0.3523, 0.8077], ["O", 0.4961, 0.3306, 0.6775], ["O", 0.6958, 0.3162, 0.8668], ["O", 0.1588, 0.3762, 0.9614], ["O", 0.5536, 0.7494, 0.8669], ["O", 0.4141, 0.8309, 0.824], ["Al", 0.4298, 0.0769, 0.7448], ["O", 0.0011, 0.3074, 0.6711], ["Al", 0.9507, 0.2119, 0.8255]]}, "structure_after_r2scan": {"lattice_angstrom": [[9.567, 5.524, 0.0], [-9.567, 5.524, 0.0], [0.0, 0.0, 47.716]], "sites_fractional": [["Ga", 0.0047, 0.498, 0.5878], ["Ga", 0.1632, 0.8241, 0.5902], ["Ga", 0.0045, 0.9978, 0.5886], ["Ga", 0.169, 0.3267, 0.587], ["Ga", 0.33, 0.6665, 0.5877], ["Ga", 0.3352, 0.1654, 0.5882], ["Ga", 0.5019, 0.4954, 0.5866], ["Ga", 0.6623, 0.8294, 0.5865], ["Ga", 0.5036, 0.0006, 0.5875], ["Ga", 0.6669, 0.3285, 0.5891], ["Ga", 0.8308, 0.6658, 0.5875], ["Ga", 0.8333, 0.1652, 0.5862], ["N", 0.1651, 0.6646, 0.5737], ["N", 0.3306, 0.9941, 0.5766], ["N", 0.1688, 0.1619, 0.5737], ["N", 0.3348, 0.4994, 0.5757], ["N", 0.4979, 0.8312, 0.5734], ["N", 0.5023, 0.3299, 0.5738], ["N", 0.6657, 0.6644, 0.5735], ["N", 0.8344, 0.9959, 0.5756], ["N", 0.6676, 0.1664, 0.5735], ["N", 0.8346, 0.4982, 0.5765], ["N", 0.0006, 0.8291, 0.5747], ["N", 0.0034, 0.3319, 0.5735], ["Ga", 0.1664, 0.667, 0.5335], ["Ga", 0.3323, 0.9987, 0.5346], ["Ga", 0.167, 0.1659, 0.5334], ["Ga", 0.3334, 0.5003, 0.534], ["Ga", 0.4995, 0.8332, 0.5332], ["Ga", 0.5004, 0.3325, 0.5334], ["Ga", 0.6668, 0.6665, 0.5331], ["Ga", 0.834, 0.9995, 0.534], ["Ga", 0.6665, 0.167, 0.5333], ["Ga", 0.8334, 0.4995, 0.5344], ["Ga", 0.0007, 0.833, 0.534], ["Ga", 0.0008, 0.3336, 0.5333], ["N", 0.0, 0.5, 0.5202], ["N", 0.1667, 0.8333, 0.5202], ["N", 0.0, 0.0, 0.5202], ["N", 0.1667, 0.3333, 0.5202], ["N", 0.3333, 0.6667, 0.5202], ["N", 0.3333, 0.1667, 0.5202], ["N", 0.5, 0.5, 0.5202], ["N", 0.6667, 0.8333, 0.5202], ["N", 0.5, 0.0, 0.5202], ["N", 0.6667, 0.3333, 0.5202], ["N", 0.8333, 0.6667, 0.5202], ["N", 0.8333, 0.1667, 0.5202], ["Ga", 0.0, 0.5, 0.4792], ["Ga", 0.1667, 0.8333, 0.4792], ["Ga", 0.0, 0.0, 0.4792], ["Ga", 0.1667, 0.3333, 0.4792], ["Ga", 0.3333, 0.6667, 0.4792], ["Ga", 0.3333, 0.1667, 0.4792], ["Ga", 0.5, 0.5, 0.4792], ["Ga", 0.6667, 0.8333, 0.4792], ["Ga", 0.5, 0.0, 0.4792], ["Ga", 0.6667, 0.3333, 0.4792], ["Ga", 0.8333, 0.6667, 0.4792], ["Ga", 0.8333, 0.1667, 0.4792], ["N", 0.1667, 0.6667, 0.4657], ["N", 0.3333, 1.0, 0.4657], ["N", 0.1667, 0.1667, 0.4657], ["N", 0.3333, 0.5, 0.4657], ["N", 0.5, 0.8333, 0.4657], ["N", 0.5, 0.3333, 0.4657], ["N", 0.6667, 0.6667, 0.4657], ["N", 0.8333, 1.0, 0.4657], ["N", 0.6667, 0.1667, 0.4657], ["N", 0.8333, 0.5, 0.4657], ["N", 0.0, 0.8333, 0.4657], ["N", 1.0, 0.3333, 0.4657], ["Ga", 0.1667, 0.6667, 0.4247], ["Ga", 0.3333, 1.0, 0.4247], ["Ga", 0.1667, 0.1667, 0.4247], ["Ga", 0.3333, 0.5, 0.4247], ["Ga", 0.5, 0.8333, 0.4247], ["Ga", 0.5, 0.3333, 0.4247], ["Ga", 0.6667, 0.6667, 0.4247], ["Ga", 0.8333, 1.0, 0.4247], ["Ga", 0.6667, 0.1667, 0.4247], ["Ga", 0.8333, 0.5, 0.4247], ["Ga", 0.0, 0.8333, 0.4247], ["Ga", 1.0, 0.3333, 0.4247], ["N", 0.0, 0.5, 0.4113], ["N", 0.1667, 0.8333, 0.4113], ["N", 0.0, 0.0, 0.4113], ["N", 0.1667, 0.3333, 0.4113], ["N", 0.3333, 0.6667, 0.4113], ["N", 0.3333, 0.1667, 0.4113], ["N", 0.5, 0.5, 0.4113], ["N", 0.6667, 0.8333, 0.4113], ["N", 0.5, 0.0, 0.4113], ["N", 0.6667, 0.3333, 0.4113], ["N", 0.8333, 0.6667, 0.4113], ["N", 0.8333, 0.1667, 0.4113], ["Ga", 0.0, 0.5, 0.3703], ["Ga", 0.1667, 0.8333, 0.3703], ["Ga", 0.0, 0.0, 0.3703], ["Ga", 0.1667, 0.3333, 0.3703], ["Ga", 0.3333, 0.6667, 0.3703], ["Ga", 0.3333, 0.1667, 0.3703], ["Ga", 0.5, 0.5, 0.3703], ["Ga", 0.6667, 0.8333, 0.3703], ["Ga", 0.5, 0.0, 0.3703], ["Ga", 0.6667, 0.3333, 0.3703], ["Ga", 0.8333, 0.6667, 0.3703], ["Ga", 0.8333, 0.1667, 0.3703], ["N", 0.1667, 0.6667, 0.3569], ["N", 0.3333, 1.0, 0.3569], ["N", 0.1667, 0.1667, 0.3569], ["N", 0.3333, 0.5, 0.3569], ["N", 0.5, 0.8333, 0.3569], ["N", 0.5, 0.3333, 0.3569], ["N", 0.6667, 0.6667, 0.3569], ["N", 0.8333, 1.0, 0.3569], ["N", 0.6667, 0.1667, 0.3569], ["N", 0.8333, 0.5, 0.3569], ["N", 0.0, 0.8333, 0.3569], ["N", 1.0, 0.3333, 0.3569], ["H", 0.3333, 1.0, 0.3355], ["H", 0.1667, 0.1667, 0.3355], ["H", 0.3333, 0.5, 0.3355], ["H", 0.5, 0.8333, 0.3355], ["H", 0.6667, 0.6667, 0.3355], ["H", 0.6667, 0.1667, 0.3355], ["H", 0.8333, 0.5, 0.3355], ["H", 0.0, 0.8333, 0.3355], ["H", 1.0, 0.3333, 0.3355], ["Ga", 0.9955, 0.4965, 0.0001], ["Ga", 0.1663, 0.8365, 0.0003], ["Ga", 0.9985, 0.001, 0.9986], ["Ga", 0.1679, 0.3413, 1.0], ["Ga", 0.3333, 0.6699, 0.0014], ["Ga", 0.327, 0.17, 0.9997], ["Ga", 0.5017, 0.5061, 0.001], ["Ga", 0.676, 0.8369, 0.0006], ["Ga", 0.5002, 0.0035, 0.9996], ["Ga", 0.6612, 0.3353, 0.0021], ["Ga", 0.8338, 0.6714, 0.0017], ["Ga", 0.8335, 0.1681, 0.9981], ["N", 0.1628, 0.6646, 0.0134], ["N", 0.3363, 0.0079, 0.0134], ["N", 0.1617, 0.17, 0.0127], ["N", 0.3338, 0.504, 0.0139], ["N", 0.5045, 0.8374, 0.0129], ["N", 0.4942, 0.3344, 0.0141], ["N", 0.6674, 0.668, 0.015], ["N", 0.837, 0.0065, 0.0134], ["N", 0.6676, 0.1695, 0.0124], ["N", 0.8315, 0.5018, 0.014], ["N", 0.001, 0.8381, 0.0137], ["N", 0.9977, 0.3322, 0.0134], ["Ga", 0.1656, 0.6661, 0.0543], ["Ga", 0.3342, 0.0016, 0.0542], ["Ga", 0.1656, 0.1668, 0.0539], ["Ga", 0.3332, 0.5002, 0.0546], ["Ga", 0.5011, 0.8341, 0.0541], ["Ga", 0.4986, 0.3331, 0.0547], ["Ga", 0.6667, 0.6666, 0.0551], ["Ga", 0.8345, 0.0014, 0.0541], ["Ga", 0.6672, 0.1665, 0.054], ["Ga", 0.8336, 0.5006, 0.0547], ["Ga", 0.0005, 0.8345, 0.0544], ["Ga", 0.9993, 0.3326, 0.0541], ["N", 0.0, 0.5, 0.0678], ["N", 0.1667, 0.8333, 0.0678], ["N", 0.0, 0.0, 0.0678], ["N", 0.1667, 0.3333, 0.0678], ["N", 0.3333, 0.6667, 0.0678], ["N", 0.3333, 0.1667, 0.0678], ["N", 0.5, 0.5, 0.0678], ["N", 0.6667, 0.8333, 0.0678], ["N", 0.5, 0.0, 0.0678], ["N", 0.6667, 0.3333, 0.0678], ["N", 0.8333, 0.6667, 0.0678], ["N", 0.8333, 0.1667, 0.0678], ["Ga", 0.0, 0.5, 0.1089], ["Ga", 0.1667, 0.8333, 0.1089], ["Ga", 0.0, 0.0, 0.1089], ["Ga", 0.1667, 0.3333, 0.1089], ["Ga", 0.3333, 0.6667, 0.1089], ["Ga", 0.3333, 0.1667, 0.1089], ["Ga", 0.5, 0.5, 0.1089], ["Ga", 0.6667, 0.8333, 0.1089], ["Ga", 0.5, 0.0, 0.1089], ["Ga", 0.6667, 0.3333, 0.1089], ["Ga", 0.8333, 0.6667, 0.1089], ["Ga", 0.8333, 0.1667, 0.1089], ["N", 0.1667, 0.6667, 0.1223], ["N", 0.3333, 1.0, 0.1223], ["N", 0.1667, 0.1667, 0.1223], ["N", 0.3333, 0.5, 0.1223], ["N", 0.5, 0.8333, 0.1223], ["N", 0.5, 0.3333, 0.1223], ["N", 0.6667, 0.6667, 0.1223], ["N", 0.8333, 1.0, 0.1223], ["N", 0.6667, 0.1667, 0.1223], ["N", 0.8333, 0.5, 0.1223], ["N", 0.0, 0.8333, 0.1223], ["N", 1.0, 0.3333, 0.1223], ["Ga", 0.1667, 0.6667, 0.1633], ["Ga", 0.3333, 1.0, 0.1633], ["Ga", 0.1667, 0.1667, 0.1633], ["Ga", 0.3333, 0.5, 0.1633], ["Ga", 0.5, 0.8333, 0.1633], ["Ga", 0.5, 0.3333, 0.1633], ["Ga", 0.6667, 0.6667, 0.1633], ["Ga", 0.8333, 1.0, 0.1633], ["Ga", 0.6667, 0.1667, 0.1633], ["Ga", 0.8333, 0.5, 0.1633], ["Ga", 0.0, 0.8333, 0.1633], ["Ga", 1.0, 0.3333, 0.1633], ["N", 0.0, 0.5, 0.1767], ["N", 0.1667, 0.8333, 0.1767], ["N", 0.0, 0.0, 0.1767], ["N", 0.1667, 0.3333, 0.1767], ["N", 0.3333, 0.6667, 0.1767], ["N", 0.3333, 0.1667, 0.1767], ["N", 0.5, 0.5, 0.1767], ["N", 0.6667, 0.8333, 0.1767], ["N", 0.5, 0.0, 0.1767], ["N", 0.6667, 0.3333, 0.1767], ["N", 0.8333, 0.6667, 0.1767], ["N", 0.8333, 0.1667, 0.1767], ["Ga", 0.0, 0.5, 0.2177], ["Ga", 0.1667, 0.8333, 0.2177], ["Ga", 0.0, 0.0, 0.2177], ["Ga", 0.1667, 0.3333, 0.2177], ["Ga", 0.3333, 0.6667, 0.2177], ["Ga", 0.3333, 0.1667, 0.2177], ["Ga", 0.5, 0.5, 0.2177], ["Ga", 0.6667, 0.8333, 0.2177], ["Ga", 0.5, 0.0, 0.2177], ["Ga", 0.6667, 0.3333, 0.2177], ["Ga", 0.8333, 0.6667, 0.2177], ["Ga", 0.8333, 0.1667, 0.2177], ["N", 0.1667, 0.6667, 0.2311], ["N", 0.3333, 1.0, 0.2311], ["N", 0.1667, 0.1667, 0.2311], ["N", 0.3333, 0.5, 0.2311], ["N", 0.5, 0.8333, 0.2311], ["N", 0.5, 0.3333, 0.2311], ["N", 0.6667, 0.6667, 0.2311], ["N", 0.8333, 1.0, 0.2311], ["N", 0.6667, 0.1667, 0.2311], ["N", 0.8333, 0.5, 0.2311], ["N", 0.0, 0.8333, 0.2311], ["N", 1.0, 0.3333, 0.2311], ["H", 0.3333, 1.0, 0.2525], ["H", 0.1667, 0.1667, 0.2525], ["H", 0.3333, 0.5, 0.2525], ["H", 0.5, 0.8333, 0.2525], ["H", 0.6667, 0.6667, 0.2525], ["H", 0.6667, 0.1667, 0.2525], ["H", 0.8333, 0.5, 0.2525], ["H", 0.0, 0.8333, 0.2525], ["H", 1.0, 0.3333, 0.2525], ["Al", 0.8599, 0.655, 0.8946], ["O", 0.3848, 0.4032, 0.7829], ["O", 0.6418, 0.7629, 0.8092], ["O", 0.2099, 0.1018, 0.684], ["Mg", 0.3425, 0.3585, 0.7428], ["Al", 0.6513, 0.6633, 0.64], ["O", 0.2307, 0.1092, 0.9105], ["O", 0.1293, 0.6479, 0.8192], ["Al", 0.068, 0.0214, 0.8306], ["O", 0.6461, 0.3653, 0.9638], ["Al", 0.7021, 0.4612, 0.846], ["O", 0.778, 0.179, 0.8228], ["Al", 0.4877, 0.3552, 0.9494], ["O", 0.0441, 0.2007, 0.92], ["O", 0.013, 0.659, 0.8825], ["O", 0.2513, 0.6395, 0.8703], ["Mg", 0.8107, 0.4701, 0.782], ["O", 0.446, 0.507, 0.7165], ["O", 0.4743, 0.8453, 0.6733], ["O", 0.0105, 0.9917, 0.9593], ["Al", 0.5094, 0.3322, 0.6404], ["Mg", 0.4351, 0.823, 0.89], ["Al", 0.7305, 0.1658, 0.7849], ["Al", 0.8188, 0.4994, 0.9519], ["Mg", 0.1457, 0.7369, 0.755], ["O", 0.576, 0.8666, 0.722], ["O", 0.5408, 0.4939, 0.6248], ["O", 0.5978, 0.9026, 0.9194], ["O", 0.2788, 0.783, 0.9152], ["O", 0.2299, 0.5824, 0.6766], ["O", 0.3168, 0.2173, 0.9615], ["O", 0.3414, 0.6842, 0.9621], ["O", 0.7438, 0.02, 0.7754], ["O", 0.0123, 0.5936, 0.6777], ["O", 0.7449, 0.5446, 0.7011], ["Al", 0.5577, 0.9768, 0.6985], ["O", 0.8588, 0.3297, 0.7743], ["O", 0.5293, 0.0105, 0.872], ["Al", 0.2104, 0.2916, 0.7902], ["O", 0.8131, 0.0384, 0.8815], ["Mg", 0.5706, 0.5425, 0.7934], ["O", 0.8378, 0.5346, 0.8222], ["O", 0.1451, 0.2918, 0.6249], ["O", 0.9604, 0.8192, 0.913], ["O", 0.6135, 0.7875, 0.6245], ["O", 0.1145, 0.7728, 0.6291], ["Al", 0.9964, 0.1405, 0.8833], ["O", 0.5407, 0.0002, 0.6248], ["O", 0.3485, 0.3952, 0.8764], ["Mg", 0.0293, 0.975, 0.7033], ["Mg", 0.0362, 0.3707, 0.7564], ["Al", 0.2529, 0.7529, 0.8437], ["O", 0.7932, 0.4998, 0.9165], ["O", 0.3837, 0.2061, 0.7339], ["O", 0.9399, 0.4473, 0.9626], ["O", 0.1423, 0.2688, 0.7568], ["O", 0.3432, 0.578, 0.8233], ["Al", 0.1392, 0.6334, 0.8979], ["O", 0.5079, 0.3311, 0.9133], ["O", 0.7151, 0.1242, 0.685], ["Mg", 0.426, 0.9627, 0.7927], ["O", 0.6444, 0.3061, 0.6278], ["Al", 0.4133, 0.0386, 0.8534], ["O", 0.4539, 0.0575, 0.7069], ["O", 0.0265, 0.8528, 0.8244], ["O", 0.4082, 0.5894, 0.9168], ["Mg", 0.1808, 0.1551, 0.6464], ["O", 0.7126, 0.5837, 0.8714], ["Al", 0.1458, 0.1297, 0.9389], ["Al", 0.2661, 0.5314, 0.9384], ["Al", 0.8892, 0.195, 0.6987], ["O", 0.9356, 0.0507, 0.8156], ["O", 0.0289, 0.2772, 0.8594], ["Al", 0.0627, 0.4704, 0.6904], ["O", 0.2212, 0.1775, 0.8162], ["O", 0.8472, 0.1981, 0.6237], ["O", 0.391, 0.1821, 0.8623], ["Al", 0.694, 0.8706, 0.8923], ["Mg", 0.5603, 0.7081, 0.9415], ["O", 0.9578, 0.8171, 0.6759], ["Al", 0.5756, 0.5055, 0.696], ["Mg", 0.6852, 0.1655, 0.6457], ["O", 0.8426, 0.8555, 0.7643], ["O", 0.7244, 0.8292, 0.9644], ["O", 0.1744, 0.5746, 0.7661], ["O", 0.5919, 0.6421, 0.6734], ["Mg", 0.5283, 0.5709, 0.8864], ["O", 0.9065, 0.0552, 0.7107], ["O", 0.4302, 0.0975, 0.8184], ["Mg", 0.758, 0.9412, 0.7387], ["Al", 0.3343, 0.8393, 0.9488], ["Al", 0.8583, 0.8183, 0.9423], ["O", 0.501, 0.5109, 0.9623], ["O", 0.979, 0.6772, 0.7781], ["Al", 0.9939, 0.3205, 0.9412], ["Al", 0.5023, 0.7403, 0.8305], ["Al", 0.0125, 0.3218, 0.6357], ["O", 0.5682, 0.1232, 0.7691], ["O", 0.2028, 0.8529, 0.9641], ["Al", 0.1992, 0.5512, 0.801], ["O", 0.8492, 0.6667, 0.9628], ["O", 0.8197, 0.702, 0.626], ["Al", 0.4033, 0.2386, 0.8259], ["Al", 0.7916, 0.9144, 0.7944], ["O", 0.1061, 0.4845, 0.9195], ["O", 0.8317, 0.1646, 0.9584], ["O", 0.5518, 0.4064, 0.825], ["Al", 0.9913, 0.6895, 0.8148], ["O", 0.3226, 0.7091, 0.6252], ["Mg", 0.4562, 0.6803, 0.6977], ["O", 0.7032, 0.2089, 0.9162], ["O", 0.3067, 0.9203, 0.7598], ["Al", 0.16, 0.6449, 0.6482], ["O", 0.5047, 0.9909, 0.96], ["O", 0.9864, 0.7572, 0.7277], ["O", 0.7121, 0.7459, 0.9134], ["O", 0.3523, 0.1999, 0.6261], ["O", 0.0493, 0.492, 0.6256], ["O", 0.0381, 0.9864, 0.6262], ["O", 0.7123, 0.5608, 0.7668], ["Al", 0.3525, 0.2528, 0.8903], ["Al", 0.669, 0.3334, 0.9023], ["O", 0.9714, 0.3593, 0.7184], ["Al", 0.489, 0.8341, 0.6384], ["O", 0.2506, 0.8909, 0.861], ["Al", 0.3789, 0.1702, 0.6978], ["Al", 0.9171, 0.6639, 0.6956], ["O", 0.0648, 0.044, 0.8671], ["Al", 0.8659, 0.7133, 0.7571], ["Mg", 0.7188, 0.1535, 0.8643], ["Mg", 0.2302, 0.4507, 0.8572], ["Al", 0.9891, 0.8217, 0.6408], ["Mg", 0.1246, 0.9207, 0.8878], ["Al", 0.6636, 0.0668, 0.9373], ["O", 0.1044, 0.3594, 0.8071], ["O", 0.4912, 0.3281, 0.6773], ["O", 0.6969, 0.3259, 0.8668], ["O", 0.1589, 0.3789, 0.9616], ["O", 0.5583, 0.7586, 0.8675], ["O", 0.4158, 0.8388, 0.8243], ["Al", 0.4313, 0.0801, 0.7446], ["O", 0.9988, 0.3066, 0.6711], ["Al", 0.9532, 0.2204, 0.8252]]}, "definitions": "The barrier for holes is the channel's valence edge less the insulator's, and that for electrons is the insulator's conduction edge less the channel's. By our own rule, the glass's valence edge passes over one filled level for every 20 anions, which in oxides usually puts it 0.2 to 0.7 eV under the highest, and with nitrogen can put it further. Its conduction edge passes over up to as many empty levels that are spread over fewer than ten atoms.", "run_times": ["r²SCAN and HSE06 on the channel's crystal (4 atoms): 11 s on 16 vCPUs (Intel Xeon).", "melt, quench and vibrations of the glass with PET-MAD, 6 runs (127 atoms): 1,155 to 2,069 s each on 4 vCPUs (AMD EPYC, Intel Xeon).", "r²SCAN relaxation of the glass in the DFT code, 6 runs (127 atoms): 81 to 301 s each on 16 vCPUs (AMD EPYC, Intel Xeon).", "levels of the glass in the DFT code, once with HSE06 and twice with dielectric-dependent PBE0, 6 runs (127 atoms): 262 to 543 s each on 16 vCPUs (Intel Xeon).", "melt and quench of the insulator on the channel with PET-MAD, 10 runs (311 atoms): 880 to 2,045 s each on 16 vCPUs (AMD EPYC, Intel Xeon).", "r²SCAN relaxation of the stack in the DFT code, 10 runs (401 atoms): 300 to 602 s each on 16 vCPUs (AMD EPYC, Intel Xeon)."]}